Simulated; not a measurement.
{"formula": "SmVO3", "space_group": "P2_1/c", "property": "magnetic ground state among collinear orders", "method": {"name": "r²SCAN+U (U = 1 eV on V)", "program": "our DFT code", "known_error": "On oxides and halides with a U in our tests, it told rightly whether a magnet has a net moment or is an antiferromagnet in 158 of 184, missed measured ordered moments by 0.3 μB on average, and gave an order to 10 of 11 that really have none. Its competing phases and elements may have used any of our builds. Put on one zero, their energies agreed within 0.13 meV per atom in nine of ten, but about one magnetic run in fifty ended in another state."}, "notes": ["The moments are spins alone, and a site's is that within a sphere whose radius is about 0.4 of its atom's shortest bond.", "A label such as V2 counts that element's sites, in the structure's order.", "Sm is calculated as trivalent, with its 4f electrons held in the core, so their moment and levels are left out. Its PAW file is pslibrary's, regenerated with an added f projector that was set by agreement with VASP.", "Sm's empty 4f level may really lie below the conduction band, and narrow the gap.", "In our tests on oxides, the gap in r²SCAN with a U missed measured ones by 0.5 eV on average, and was about as often too wide as too narrow.", "With a U, an order of the d orbitals can distort a crystal far more than it really does."], "caution": "Some of these results are doubtful; see the notes after them.", "values": {"magnetic_order_without_4f_moments": "antiferromagnetic", "kind_of_order_is_decided_in_this_method": true, "net_moment_without_4f_moments_μB_per_formula_unit": 0.0, "site_moments_without_4f_moments_μB": {"V2": [1.48, -1.48], "V1": [1.48, -1.48]}, "list_of_orders": [{"order": "the ground state's order (spins opposed in none of the V1–V2 pairs at 3.81 Å, all of the V2–V2 pairs at 3.91 Å, all of the V1–V1 pairs at 3.91 Å and none of the V2–V2 pairs at 5.38 Å)", "energy_meV_per_magnetic_atom": -12.9}, {"order": "spins opposed in none of the V1–V2 pairs at 3.81 Å, half of the V2–V2 pairs at 3.91 Å, half of the V1–V1 pairs at 3.91 Å and all of the V2–V2 pairs at 5.38 Å", "energy_meV_per_magnetic_atom": -7.8}, {"order": "parallel spins", "energy_meV_per_magnetic_atom": 0}, {"order": "spins opposed in all of the V1–V2 pairs at 3.81 Å, all of the V2–V2 pairs at 3.91 Å, all of the V1–V1 pairs at 3.91 Å and none of the V2–V2 pairs at 5.38 Å", "energy_meV_per_magnetic_atom": 6.8}]}, "structure": {"cell": {"a": 7.611, "b": 5.384, "c": 5.682, "beta": 90.17}, "sites": [["Sm", "4e", 0.2499, 0.018, 0.4362], ["V", "2a", 0, 0, 0], ["V", "2b", 0.5, 0, 0], ["O", "4e", 0.0497, 0.2022, 0.6953], ["O", "4e", 0.2502, 0.5965, 0.5288], ["O", "4e", 0.4483, 0.1925, 0.7068]], "relaxed_in": "r²SCAN+U (U = 1 eV on V)", "starting_structure": "a calculated one from the Materials Project"}, "ground_state": {"method": "r²SCAN+U", "program": "our DFT code", "energy_above_hull_meV_per_atom": 0}, "notes_on_the_results": {"notes": ["By their coarse meshes of k-points, the list's energies can be several meV off.", "The crystal's structure is within 0.1 Å of space group Pnma.", "The crystal's relaxation began in space group Pnma with 20 atoms in the primitive cell, and didn't keep that symmetry.", "Spins are parallel out to 3.81 Å, and opposed in all of the V1–V1 pairs at 3.91 Å and in all of the V2–V2 pairs at 3.91 Å. The spins form alternating (001) layers, 2.8 Å apart. The pairs that O bridges at over 140° are V–O–V at 3.81 Å (148°), all parallel; and V–O–V at 3.91 Å (148 to 149°), all opposed.", "This is the lowest state found from 38 collinear starts. The list's distances and energies, per V, are from rougher runs with fewer k-points, on one structure close to the final one. With the two compared states relaxed and with the full k-points, this state lies 12.1 meV per V below parallel spins. The comparison of the orders took in three patterns of the longer V–O bonds within the crystal's VO₂ sheets, which hold its axes of 5.682 and 5.384 Å and lie 3.81 Å apart. Started afresh with the longer bonds lying nearer to the axis of 5.682 Å in every sheet, and then relaxed, the orders end at these energies in meV per V above this state: parallel spins, +22; opposed sheets (A type), +17.1; spins opposed only within the sheets (C type), +27; all neighbours opposed (G type), +16.8. Started afresh with the longer bonds lying nearer to each of those axes in turn, from sheet to sheet, and then relaxed, the orders end at these energies in meV per V above this state: parallel spins, +12.1; opposed sheets (A type), +23; spins opposed only within the sheets (C type), 0.0; all neighbours opposed (G type), +18.8. Started afresh with the longer bonds lying nearer to the axis of 5.384 Å in every sheet, and then relaxed, the orders end at these energies in meV per V above this state: parallel spins, +45; opposed sheets (A type), +31; spins opposed only within the sheets (C type), +26; all neighbours opposed (G type), +14.7. The list leaves out further states.", "The electrons with a U may settle in several states, and this is the lowest that a search found in this cell. The orbitals with a U have less symmetry than the starting structure, and the atoms were free to follow."]}}